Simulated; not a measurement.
{"formula": "Ba2RhIr", "space_group": "R3m", "property": "Bader charges", "method": {"name": "r²SCAN+rVV10, with Bader's analysis of the density", "program": "our DFT code", "known_error": "In our tests on over 100 crystals, our DFT code's and VASP's mean charges of an element differed by 0.01 e in the median, and by about 0.3 e at most, in perchlorates, where our DFT code's match a calculation with all the electrons."}, "notes": ["A Bader charge is not an oxidation state: in a salt it's usually smaller, and in an alloy it also counts how the atoms share the space.", "Our own script averages the atoms' charges, and gives any maximum of the density on a bond between two like atoms of a non-metal or metalloid to those atoms.", "Electrons between the atoms, as in an electride, count as an atom's unless the density has a maximum there.", "The values leave out spin–orbit coupling.", "The remaining notes are on the crystal's structure and ground state.", "The magnetic orders were compared without spin–orbit coupling, which is strong on Rh, and can change which is lowest.", "r²SCAN+rVV10 can give a metal moments that are too large, or that the real one lacks, and can choose the wrong order."], "values": {"mean_charges_e": {"Ba": 0.89, "Rh": -0.71, "Ir": -1.07}, "mean_basin_volumes_Å3": {"Ba": 44.8, "Rh": 24.3, "Ir": 27.9}}, "structure": {"cell": {"a": 4.38, "c": 25.591}, "sites": [["Ba", "3a", 0, 0, 0], ["Ba", "3a", 0, 0, 0.1635], ["Rh", "3a", 0, 0, 0.4149], ["Ir", "3a", 0, 0, 0.7485]], "relaxed_in": "r²SCAN+rVV10", "starting_structure": "a calculated one from the Alexandria database"}, "ground_state": {"method": "r²SCAN+rVV10", "program": "our DFT code", "energy_above_hull_meV_per_atom": 37, "magnetic_order": "ferromagnetic"}, "run_times": {"this_property": ["Our DFT code, r²SCAN+rVV10 single point with Bader charges (4 atoms, 1,936 k-points, spin-polarised): 44 s on 16 vCPUs (AMD EPYC)."]}}